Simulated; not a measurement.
{"formula": "K2SrGeCl6", "space_group": "R3", "property": "effective masses", "method": {"name": "r²SCAN+rVV10 without spin–orbit coupling or phonons, as the bare bands' conductivity masses, averaged over each edge's carriers at 300 K", "program": "The DFT code and BoltzTraP2 26.3.1", "known_error": "In our tests against HSE06 with spin–orbit coupling, r²SCAN's mean masses were 8% off for the electrons of 12 semiconductors and 13% off for the holes of nine, which were mostly too light."}, "notes": ["A carrier's mass is the harmonic mean over directions.", "The distance to the next band is the least at one k-point, among the states within 0.1 eV of the edge.", "Coordinates of k are in the reciprocal axes of the conventional cell.", "The remaining notes are on the crystal's structure and ground state.", "The gap of a halide in r²SCAN+rVV10 is typically 25 to 35% too narrow, by our tests."], "values": {"electron_mass_mₑ": 1.6, "electron_masses_by_direction_mₑ": {"in the ab plane": 1.7, "along c": 1.4}, "electron_density_of_states_mass_mₑ": 5.0, "effective_density_of_conduction_states_at_300_K_per_cm3": 2.8e+20, "conduction_bottom_at": "zone-boundary point k = (0.5, 0, 0.5)", "distance_to_the_next_conduction_band_eV": 0.03, "hole_mass_mₑ": 2.1, "hole_masses_by_direction_mₑ": {"in the ab plane": 2.1, "along c": 2.2}, "hole_density_of_states_mass_mₑ": 2.2, "effective_density_of_valence_states_at_300_K_per_cm3": 8.3e+19, "valence_top_at": "zone-boundary point k = (0, 0, 1.5)", "distance_to_the_next_valence_band_eV": 1.28}, "structure": {"cell": {"a": 7.511, "c": 18.369}, "sites": [["K", "3a", 0, 0, 0], ["K", "3a", 0, 0, 0.4995], ["Sr", "3a", 0, 0, 0.2235], ["Ge", "3a", 0, 0, 0.7206], ["Cl", "9b", 0.0688, 0.3362, 0.795], ["Cl", "9b", 0.0828, 0.72, 0.3004]], "relaxed_in": "r²SCAN+rVV10", "starting_structure": "a calculated one from the Alexandria database"}, "ground_state": {"method": "r²SCAN+rVV10", "program": "dft", "energy_above_hull_meV_per_atom": 76, "magnetic_order": "none"}, "run_times": {"this_property": ["r²SCAN+rVV10 single point with band energies (10 atoms, 3×3×3 k-mesh, bands at 40 k-points): 11 s on 4 vCPUs (AMD EPYC).", "r²SCAN+rVV10 single point with band energies, 4 runs (10 atoms, 3×3×3 k-mesh): from 19 s (bands at 279 k-points) to 31 s (bands at 320 k-points) on 16 vCPUs (Intel Xeon), summing to 1.7 min.", "BoltzTraP2, band interpolation and Boltzmann transport (10 atoms, 4 bands, 555 irreducible k-points): 5 s on 4 vCPUs (AMD EPYC).", "Together these used 28 vCPU-minutes."]}}